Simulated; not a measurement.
{"molecule": "Ru(EtCp)(CO)2", "what": "The cross section and rate for the ionisation of dicarbonyl(ethylcyclopentadienyl)ruthenium by electrons, with its polarisability, in the gas", "formula": "C9H9O2Ru", "ligands": {"EtCp": "ethylcyclopentadienyl", "CO": "carbonyl"}, "about": "Each species is calculated as one molecule in vacuum, in its lowest form found. Molecules are chosen to fill series, and some have never been made.", "series": ["The ions of M(EtCp)(CO)2, in the gas", "The ions of Ru(CO)2X, in the gas", "The ions of Ru(EtCp)(CO)ₙ, in the gas"], "method": {"structure": "The lowest form found of the neutral, a doublet, from starts that the learned potential OrbMol-v2 proposed. It was relaxed in ωB97X-D3(BJ), in PySCF.", "cross_section": "The binary-encounter-Bethe (BEB) model of Kim and Rudd (Phys. Rev. A 50, 3954), a formula with no fitted constant, on the binding and kinetic energies of Hartree–Fock orbitals from PySCF 2.15.1. Those are in def2-TZVP. The level with the largest share (84%) of the orbital that ωB97X-D3(BJ)'s ion lacks is moved to ωB97M-V's vertical ionisation energy, as is any that lies above that, and the others keep Hartree–Fock's energies, which are often too deep. The rates depend strongly on those levels, so they're rougher than the peak. It's the total over all the ions that a collision gives, but leaves out excitation followed by autoionisation. Orbitals of like energies are listed together. Atoms beyond Ne have that basis uncontracted, and SBKJC core potentials, after Huo and Kim (Chem. Phys. Lett. 319, 576). Ionisation from those cores is left out.", "on_G₀W₀'s_levels": "The same sum, on ωB97X-D3(BJ)'s orbitals in that basis, with their binding energies from PySCF's G₀W₀ (density-fitted, by analytic continuation), and with no level moved. Each estimates a band of the photoelectron spectrum, without spin–orbit coupling, though beyond about 20 eV a real band often breaks up into satellites. Levels that DFT puts deeper than 40 eV only keep DFT's energies, and are marked so. A level's make-up is Löwdin's, in the free atoms' orbitals. Each spin has levels of its own, which only roughly stand for the ion's multiplets.", "dipole_and_polarisability": "ωB97M-V without its VV10 term, in PySCF, with all electrons in x2c-TZVPPall and diffuse functions. The polarisability is the electronic part alone, from the dipole in small static fields."}, "checks_against_measurements": ["On 1 measured peak cross section of a transition metal's compound, BEB on Hartree–Fock's levels is off by 0.30 Å² (2.0%), but that is too few to judge. BEB on G₀W₀'s levels is off by 9.7%.", "The rates, and the cross sections away from the peak, aren't checked.", "On 23 measured first photoelectron bands of transition metals' compounds (mostly closed shells), G₀W₀ is off by a mean of 0.25 eV (2.6%) and at most 0.7 eV, which passes the limit of 5% that was set beforehand. Their deeper levels aren't checked.", "On 16 measured polarisabilities (of hydrides, halides, three metallocenes and OsO4), ωB97M-V is off by a mean of 0.31 Å³ (3.6%), which passes the limit of 6% that was set beforehand, as do its trends. It had no case like this one, so this counts as unchecked."], "vertical_ionisation_energy_eV": {"ωB97M-V": 6.94, "PBE0-D3(BJ)": 7.01, "r²SCAN-D4": 7.03, "B2GP-PLYP-D3(BJ)": 6.93}, "Hartree–Fock_orbitals_[binding_eV,kinetic_eV,electrons]": [[7.5, 38.5, 1, "moved to the ionisation energy"], [8.7, 41.6, 1], [9.4, 41.8, 1], [9.5, 36.6, 1], [10.6, 58.7, 3], [10.9, 50.8, 1], [11.0, 58.5, 2], [11.7, 50.6, 1], [13.4, 32.4, 3], [13.7, 34.8, 3], [14.6, 31.0, 2], [14.8, 35.4, 2], [15.3, 35.0, 3], [15.6, 33.9, 1], [16.1, 31.2, 2], [16.7, 50.9, 3], [16.8, 34.2, 1], [16.9, 44.6, 2], [17.2, 46.7, 1], [17.3, 50.2, 5], [17.9, 47.2, 2], [19.0, 31.4, 2], [20.1, 32.4, 2], [20.7, 35.9, 2], [21.6, 67.5, 4], [23.3, 35.9, 2], [26.4, 40.6, 4], [28.9, 36.6, 2], [32.4, 38.4, 2], [40.4, 77.2, 4], [58.5, 60.3, 1], [60.2, 59.4, 4], [61.2, 59.4, 1], [87.5, 37.2, 2], [306.8, 436.0, 18], [561.5, 794.4, 4]], "BEB_cross_section_Å²": {"8 eV": 0.147, "10 eV": 0.595, "12 eV": 1.55, "15 eV": 3.48, "20 eV": 8.12, "30 eV": 16.0, "50 eV": 23.1, "70 eV": 25.1, "100 eV": 24.9, "200 eV": 20.4, "500 eV": 12.3, "1000 eV": 7.54}, "its_peak": {"eV": 81, "Å²": 25.2}, "BEB_rate_coefficient_for_Maxwellian_electrons_m³_per_s": {"kT = 2 eV": {"value": 9e-16, "with_the_methods'_highest_and_lowest_ionisation_energies": [8.7e-16, 9e-16]}, "kT = 3 eV": {"value": 5.6e-15, "with_the_methods'_highest_and_lowest_ionisation_energies": [5.5e-15, 5.6e-15]}, "kT = 5 eV": {"value": 3.2e-14, "with_the_methods'_highest_and_lowest_ionisation_energies": [3.2e-14, 3.2e-14]}, "kT = 10 eV": {"value": 1.6e-13, "with_the_methods'_highest_and_lowest_ionisation_energies": [1.6e-13, 1.6e-13]}}, "on_G₀W₀'s_levels": {"G₀W₀_levels_[binding_eV,kinetic_eV,electrons,make-up]": [[7.0, 45.5, 1, "53% C 2p, 28% Ru 4d"], [8.0, 53.7, 1, "57% Ru 4d, 29% C 2p"], [8.3, 55.4, 1, "63% Ru 4d, 26% C 2p"], [8.5, 56.2, 2, "66% Ru 4d, 21% C 2p"], [9.0, 60.1, 1, "69% Ru 4d"], [9.3, 61.1, 1, "70% Ru 4d"], [9.7, 44.4, 2, "56% C 2p, 32% Ru 4d"], [9.9, 43.2, 1, "59% C 2p, 34% Ru 4d"], [10.4, 45.5, 1, "52% C 2p, 38% Ru 4d"], [12.6, 33.9, 5, "67% C 2p, 29% H 1s"], [12.8, 35.5, 1, "77% C 2p"], [13.5, 35.1, 4, "75% C 2p"], [13.9, 37.6, 2, "68% C 2p, 20% H 1s"], [14.2, 34.6, 2, "72% C 2p, 22% H 1s"], [14.8, 33.8, 2, "66% C 2p, 21% H 1s"], [15.0, 51.9, 6, "53% O 2p, 31% C 2p"], [15.1, 48.0, 3, "45% O 2p, 36% C 2p"], [15.3, 50.5, 2, "39% O 2p, 32% C 2p"], [15.5, 46.7, 1, "40% O 2p, 38% C 2p"], [15.7, 34.3, 1, "56% C 2p"], [15.7, 38.6, 1, "51% C 2p, 21% O 2p"], [17.2, 33.0, 2, "60% C 2p, 20% H 1s"], [18.1, 38.2, 2, "44% C 2p, 21% H 1s"], [18.2, 62.1, 2, "38% O 2p, 22% C 2s"], [18.3, 53.7, 1, "26% O 2p, 25% C 2p"], [18.4, 49.1, 3, "31% C 2p, 25% C 2s"], [20.7, 36.8, 2, "38% C 2s, 31% C 2p"], [22.8, 41.5, 4, "53% C 2s, 29% C 2p"], [24.9, 37.4, 2, "60% C 2s, 20% C 2p"], [27.4, 39.1, 2, "63% C 2s, 24% C 2p"], [33.9, 78.3, 4, "57% O 2s"], [52.8, 60.2, 3, "98% Ru 4p", "DFT's"], [53.5, 59.7, 3, "97% Ru 4p", "DFT's"], [76.6, 37.4, 2, "94% Ru 4s", "DFT's"], [280.7, 435.4, 18, "99% C 1s", "DFT's"], [524.6, 793.7, 4, "100% O 1s", "DFT's"]], "BEB_cross_section_Å²": {"8 eV": 0.121, "10 eV": 0.983, "12 eV": 2.41, "15 eV": 5.1, "20 eV": 11.3, "30 eV": 20.4, "50 eV": 28.0, "70 eV": 29.8, "100 eV": 29.3, "200 eV": 23.7, "500 eV": 14.1, "1000 eV": 8.62}, "its_peak": {"eV": 77, "Å²": 29.9}, "BEB_rate_coefficient_for_Maxwellian_electrons_m³_per_s": {"kT = 2 eV": 1.3e-15, "kT = 3 eV": 8.1e-15, "kT = 5 eV": 4.5e-14, "kT = 10 eV": 2.1e-13}, "agreement": "Its first level, at 7.00 eV, is 1% above ωB97M-V's vertical ionisation energy without its spin–orbit shift. Its peak is 19% above that on Hartree–Fock's levels, and its rate at kT = 3 eV is 45% above theirs."}, "in_ωB97M-V": {"dipole_moment_D": 3.08, "mean_polarisability_Å³": 21.0}, "atoms_in_ωB97X-D3(BJ)_Å": "Ru 0.000 0.000 0.000; C 0.785 -1.481 -1.484; C -0.490 -1.038 -1.930; C -1.714 -1.878 -2.184; C -1.828 -3.111 -1.290; C -0.387 0.383 -2.167; C 0.954 0.790 -1.909; C 1.674 -0.346 -1.446; H 1.051 -2.503 -1.218; H -1.702 -2.187 -3.244; H -2.605 -1.241 -2.063; H -2.754 -3.665 -1.506; H -0.985 -3.802 -1.446; H -1.835 -2.823 -0.227; H -1.189 1.017 -2.545; H 1.345 1.803 -1.998; H 2.727 -0.369 -1.168; C 0.740 -0.657 1.600; O 1.201 -1.130 2.539; C -1.728 0.073 0.730; O -2.812 0.045 1.110", "run_times": ["ωB97X-D3(BJ) relaxations of a neutral species, with its vibrations, and its single points in four functionals and with spin–orbit coupling, and its ions at that structure, its Hartree–Fock orbitals and its dipole in small fields, in PySCF (21 atoms): 2,334 s on 16 vCPUs (AMD EPYC).", "ωB97X-D3(BJ) single points of a neutral and its cation, with the neutral's Hartree–Fock orbitals and G0W0 levels, in PySCF (21 atoms): 784 s on 16 vCPUs (AMD EPYC)."]}